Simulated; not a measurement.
{"formula": "MgPtZn2", "space_group": "Fm-3m", "property": "plasma frequency and Fermi velocity", "method": {"name": "r²SCAN", "program": "The DFT code and BoltzTraP2 26.3.1", "known_error": "In our tests on 28 metals, its plasma frequencies missed the measured ones by 13% in the median and were mostly too high, most of all in the magnets Fe and FeSn, at 1.7 and 2.6 times the measured."}, "notes": ["BoltzTraP2 interpolated the bands from 120 irreducible k-points. The sums over the Fermi surface are at 300 K, without spin–orbit coupling. The plasma frequency is Drude's, unscreened. All electrons are taken to have one mean free path λ, which isn't calculated. Correlations that make electrons heavier are left out."], "caution": "The crystal's structure or ground state is in some doubt; see the notes after the results.", "structure": {"cell": {"a": 6.185}, "sites": [["Mg", "4a", 0, 0, 0], ["Pt", "4b", 0.5, 0.5, 0.5], ["Zn", "8c", 0.25, 0.25, 0.25]], "relaxed_in": "r²SCAN", "starting_structure": "a calculated one from the Materials Project"}, "values": {"plasma_frequency_eV": 8.32, "rms_fermi_velocity_1e5_m_per_s": 12.1, "resistivity_times_mean_free_path_1e-16_ohm_m2": 8.69}, "ground_state": {"method": "r²SCAN", "program": "dft", "energy_above_hull_meV_per_atom": 57, "magnetic_order": "none"}, "notes_on_the_results": {"notes": ["On their own k-mesh, these sums have 0.27 states per eV and atom at the Fermi level.", "The remaining notes are on the crystal's structure and ground state.", "Another structure of this formula, one from OQMD in space group I4/mmm, lies 53 meV per atom below the crystal."]}, "run_times": {"this_property": ["r²SCAN single point with band energies, 3 runs (4 atoms, 9×9×9 k-mesh): from 4 s (bands at 56 k-points) to 6 s (bands at 320 k-points) on 4 vCPUs (AMD EPYC), summing to 14 s.", "BoltzTraP2, band interpolation and Boltzmann transport, 2 runs (4 atoms, 3 bands): 7 s (56 irreducible k-points) and 8 s (120 irreducible k-points) on 4 vCPUs (Intel Xeon).", "Together these used 1.9 vCPU-minutes."]}}